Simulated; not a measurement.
{"molecule": "SiMe3(iPr)", "what": "How isopropyltrimethylsilane ionises, takes up an electron and breaks into ions, in the gas", "formula": "C6H16Si", "ligands": {"Me": "methyl", "iPr": "isopropyl"}, "about": "Each species is calculated as one molecule in vacuum, in its lowest form found. Molecules are chosen to fill series, and some have never been made.", "series": ["The ions of MMe3(iPr), in the gas", "The ions of Si(iPr)X3, in the gas", "The ions of SiMe3X, in the gas", "The ions of SiMe₄₋ₙ(iPr)ₙ, in the gas", "Ions by the loss of Me from MMe3(iPr), in the gas", "Ions by the loss of X from Si(iPr)X3, in the gas", "Ions by the loss of Me from SiMe3X, in the gas", "Ions by the loss of iPr from MMe3(iPr), in the gas", "Ions by the loss of iPr from Si(iPr)X3, in the gas", "Ions by the loss of X from SiMe3X, in the gas"], "method": {"program": "PySCF 2.15.1, with density fitting. Our own code converges most of its orbitals, by direct minimisation, moves the atoms, and does some of its sums in a faster order.", "structures": "Relaxed in ωB97X-D3(BJ) and def2-TZVP (def2-SVP on C and H past 12 atoms), with core potentials beyond Kr, and with diffuse s and p functions for an anion. Differences of its forces gave the harmonic vibrations. Hirshfeld's charges and spins rest on spherical, spin-restricted Hartree–Fock atoms in their ground configurations, with fractional fillings.", "search": "A neutral's shapes, conformers and spins were searched with the learned potential OrbMol-v2, and then with DFT. Each ion was relaxed in its likely spins, first in def2-SVP, from the neutral's structure, from forms that the potential proposed and, with up to 8 atoms, from stretched and bent ones. It's the lowest form that any start reached, even if its bonds changed. Other isomers weren't searched for, and may lie lower.", "energies": "Differences of single points on those structures, with all electrons and scalar relativity (X2C), in x2c-TZVPPall with diffuse s, p and d functions (on H, x2c-TZVPall with a diffuse s). Each electronic state is the lowest found in ωB97X-D3(BJ), and the other methods start from it. Open shells are unrestricted, and so is a singlet where that was found to lower it. The main method is ωB97M-V, whose VV10 term is added after convergence, and B2GP-PLYP is a double hybrid. Each species has the spin that is lowest in ωB97M-V, unless all three other functionals put another lower. PBE0, and r²SCAN more so, tend to spread a hole or an extra electron too widely, which makes such ions too stable. An anion counts only if it holds its electron, in ωB97M-V and at its own structure, since the energy of one that doesn't depends on the basis.", "CCSD(T)": "On BHandHLYP's determinant of the same state, in x2c-QZVPPall with diffuse s to f functions (on H, x2c-TZVPPall with diffuse s and p). The empty orbitals are cut to the natural ones with fillings over about 10⁻⁴, and MP2 adds the rest. The valence is correlated, with the outer core of groups 1 to 12 and the filled d shell of groups 13 and 14. It isn't extrapolated to a complete basis.", "shared_terms": "Every method's value includes the same spin–orbit shift, from two-component X2C with Boettger's screening, in a split-valence basis, with 30% exact and 70% non-collinear Slater exchange, whose spin part is scaled where a transition metal's spin would otherwise change. In tests that scaling itself lowered a state by up to 0.14 eV (2% of an ionisation energy), and which states had it isn't recorded. The shift can also miss much of a degenerate level's lowering, which matters most in small radicals of heavy metals. Adiabatic values and thresholds are for 0 K, with the same unscaled zero-point energies. Vertical ones have none. An affinity is positive where the anion lies below the neutral.", "neutrals_whose_search_was_refined_in_PBE0-D3(BJ)_in_dft": ["SiMe3(iPr)", "CH3", "SiMe3", "iPr"]}, "checks_against_measurements": ["On 58 measured vertical ionisation energies of main-group molecules (all closed-shell, and mostly halides, hydrides and organics), ωB97M-V is off by a mean of 0.14 eV (1.3%), which passes the limit of 3% that was set beforehand, as do its trends. It had no case like this one, so this counts as unchecked.", "On 34 measured adiabatic ionisation energies of main-group molecules (mostly small hydrides, halides and alkyls, and none of Ga, In, Sn or Zn), ωB97M-V is off by a mean of 0.16 eV (1.6%), which passes the limit of 3% that was set beforehand, as do its trends. It had no case like this one, so this counts as unchecked.", "On 16 measured thresholds of dissociative ionisation (of halomethanes, three hydrides and three carbonyls), ωB97M-V is off by a mean of 0.25 eV (2.1%), which passes the limit of 3% that was set beforehand, as do its trends. It had no case like this one, so this counts as unchecked.", "Vertical affinities and the other thresholds have no check of their own."], "check_of_the_search": "120 of these molecules, of up to 25 atoms, were drawn at random and calculated again from other starts, with twice the search. Of 63 main-group ones, 59 kept their ionisation energies and adiabatic affinity within 0.05 eV (about 0.5% of an ionisation energy), and in 1 a value changed by over 0.2 eV or only one search found the ion. Of 57 with a transition metal, 54 kept their ionisation energies and adiabatic affinity within 0.05 eV (about 0.5% of an ionisation energy), and in none a value changed by over 0.2 eV or only one search found the ion.", "check_in_a_second_code": "Psi4 1.11 repeated ωB97M-V's single points for 56 small molecules drawn at random, from its own first guess and with no search for the electronic state. Of 99 adiabatic ionisation energies and affinities, 88 agree within 0.02 eV (about 0.2% of an ionisation energy, or 1% of an affinity), and 9 differ by over 0.1 eV. In 8 of those Psi4's total energies are the higher, as they would be if it stopped in a higher state. The median difference is 0.3 meV. ", "ionisation": {"vertical_ionisation_energy": {"eV": {"ωB97M-V": 9.53, "PBE0-D3(BJ)": 9.28, "r²SCAN-D4": 9.12, "B2GP-PLYP-D3(BJ)": 9.51, "CCSD(T)": 9.67}, "agreement": "They agree on its sign, and span 0.55 eV (6% of ωB97M-V's).", "of_which_eV": {"spin–orbit": 0.0}}, "adiabatic_ionisation_energy": {"eV": {"ωB97M-V": 8.45, "PBE0-D3(BJ)": 8.27, "r²SCAN-D4": 8.15, "B2GP-PLYP-D3(BJ)": 8.44, "CCSD(T)": 8.61}, "agreement": "They agree on its sign, and span 0.46 eV (5% of ωB97M-V's).", "of_which_eV": {"zero-point": -0.07, "spin–orbit": 0.0}}, "the_ion's_relaxation_from_the_neutral's_structure_in_ωB97M-V_eV": -1.01, "the_orbital_that_is_emptied_in_ωB97M-V": {"percent_on": {"C 2p": 62, "H 1s": 19, "Si 3p": 15}, "rms_radius_Å": 1.9, "without_that_electron_it_is_a": "doublet"}}, "attachment": {"notes": ["At the neutral's structure, SiMe3(iPr)⁻ isn't bound in these calculations, so no vertical affinity is given.", "No form of SiMe3(iPr)⁻ was found that holds its electron and lies less than 1 eV above SiMe3(iPr), in ωB97X-D3(BJ) and without zero-point energy."]}, "breaking": {"a_threshold_is": "The least energy that an electron has to bring, for two parts at rest in their lowest forms. An ion can appear later than that, since no barrier or rate of breaking is calculated, and attachment happens only at the molecule's resonances, which aren't calculated either. A negative threshold means that the step gives out energy. To break a bond into neutrals or an ion pair, an electron usually has to excite the molecule first, which can take several eV more than the energy given. Only the breaks that are listed were calculated, and another, such as one within a ligand or the loss of H2 or HX, may need less.", "breaks": [{"parts": [{"species": "SiMe2(iPr)", "name": "isopropyldimethylsilicon", "spins": {"SiMe2(iPr)": "doublet", "SiMe2(iPr)⁺": "singlet", "SiMe2(iPr)⁻": "singlet"}, "in_ωB97M-V_eV": {"adiabatic ionisation energy": 5.94, "adiabatic electron affinity": 1.06}}, {"species": "CH3", "name": "methyl radical", "spins": {"CH3": "doublet", "CH3⁺": "singlet", "CH3⁻": "singlet"}, "in_ωB97M-V_eV": {"adiabatic ionisation energy": 9.74, "adiabatic electron affinity": 0.05}}], "thresholds": [{"bond dissociation energy at 0 K": "SiMe3(iPr) → SiMe2(iPr) + CH3", "eV": {"ωB97M-V": 4.03, "PBE0-D3(BJ)": 3.79, "r²SCAN-D4": 3.62, "B2GP-PLYP-D3(BJ)": 3.85, "CCSD(T)": 3.94}, "agreement": "They agree on its sign, and span 0.41 eV (10% of ωB97M-V's).", "of_which_eV": {"zero-point": -0.21, "spin–orbit": 0.0}}, {"dissociative ionisation": "e⁻ + SiMe3(iPr) → SiMe2(iPr)⁺ + CH3 + 2 e⁻", "eV": {"ωB97M-V": 9.98, "PBE0-D3(BJ)": 9.91, "r²SCAN-D4": 9.79, "B2GP-PLYP-D3(BJ)": 9.9, "CCSD(T)": 10.09}, "agreement": "They agree on its sign, and span 0.30 eV (3% of ωB97M-V's).", "of_which_eV": {"zero-point": -0.22, "spin–orbit": 0.0}, "dissociation_energy_of_SiMe3(iPr)⁺_into_these_in_ωB97M-V_eV": 1.52}, {"dissociative ionisation": "e⁻ + SiMe3(iPr) → SiMe2(iPr) + CH3⁺ + 2 e⁻", "eV": {"ωB97M-V": 13.77, "PBE0-D3(BJ)": 13.78, "r²SCAN-D4": 13.77, "B2GP-PLYP-D3(BJ)": 13.62, "CCSD(T)": 13.75}, "agreement": "They agree on its sign, and span 0.16 eV (1% of ωB97M-V's).", "of_which_eV": {"zero-point": -0.17, "spin–orbit": 0.0}, "dissociation_energy_of_SiMe3(iPr)⁺_into_these_in_ωB97M-V_eV": 5.32}, {"dissociative attachment": "e⁻ + SiMe3(iPr) → SiMe2(iPr)⁻ + CH3", "eV": {"ωB97M-V": 2.98, "PBE0-D3(BJ)": 2.95, "r²SCAN-D4": 2.79, "B2GP-PLYP-D3(BJ)": 2.95, "CCSD(T)": 2.89}, "agreement": "They agree on its sign, and span 0.19 eV (6% of ωB97M-V's).", "of_which_eV": {"zero-point": -0.28, "spin–orbit": 0.0}}, {"dissociative attachment": "e⁻ + SiMe3(iPr) → SiMe2(iPr) + CH3⁻", "eV": {"ωB97M-V": 3.98, "PBE0-D3(BJ)": 3.86, "r²SCAN-D4": 3.75, "B2GP-PLYP-D3(BJ)": 3.9, "CCSD(T)": 3.88}, "agreement": "They agree on its sign, and span 0.23 eV (6% of ωB97M-V's).", "of_which_eV": {"zero-point": -0.24, "spin–orbit": 0.0}}, {"ion pair": "e⁻ + SiMe3(iPr) → SiMe2(iPr)⁺ + CH3⁻ + e⁻", "eV": {"ωB97M-V": 9.92, "PBE0-D3(BJ)": 9.98, "r²SCAN-D4": 9.92, "B2GP-PLYP-D3(BJ)": 9.95, "CCSD(T)": 10.04}, "agreement": "They agree on its sign, and span 0.12 eV (1% of ωB97M-V's).", "of_which_eV": {"zero-point": -0.25, "spin–orbit": 0.0}}]}, {"parts": [{"species": "SiMe3", "name": "trimethylsilyl radical", "spins": {"SiMe3": "doublet", "SiMe3⁺": "singlet", "SiMe3⁻": "singlet"}, "in_ωB97M-V_eV": {"adiabatic ionisation energy": 6.05, "adiabatic electron affinity": 0.92}}, {"species": "iPr", "name": "isopropyl radical", "spins": {"iPr": "doublet", "iPr⁺": "singlet", "iPr⁻": "singlet"}, "in_ωB97M-V_eV": {"adiabatic ionisation energy": 7.24, "adiabatic electron affinity": -0.29}}], "thresholds": [{"bond dissociation energy at 0 K": "SiMe3(iPr) → SiMe3 + iPr", "eV": {"ωB97M-V": 3.68, "PBE0-D3(BJ)": 3.4, "r²SCAN-D4": 3.22, "B2GP-PLYP-D3(BJ)": 3.54, "CCSD(T)": 3.65}, "agreement": "They agree on its sign, and span 0.46 eV (12% of ωB97M-V's).", "of_which_eV": {"zero-point": -0.19, "spin–orbit": 0.0}}, {"dissociative ionisation": "e⁻ + SiMe3(iPr) → SiMe3⁺ + iPr + 2 e⁻", "eV": {"ωB97M-V": 9.73, "PBE0-D3(BJ)": 9.63, "r²SCAN-D4": 9.52, "B2GP-PLYP-D3(BJ)": 9.7, "CCSD(T)": 9.91}, "agreement": "They agree on its sign, and span 0.39 eV (4% of ωB97M-V's).", "of_which_eV": {"zero-point": -0.21, "spin–orbit": 0.0}, "dissociation_energy_of_SiMe3(iPr)⁺_into_these_in_ωB97M-V_eV": 1.28}, {"dissociative ionisation": "e⁻ + SiMe3(iPr) → SiMe3 + iPr⁺ + 2 e⁻", "eV": {"ωB97M-V": 10.92, "PBE0-D3(BJ)": 10.77, "r²SCAN-D4": 10.65, "B2GP-PLYP-D3(BJ)": 10.87, "CCSD(T)": 11.07}, "agreement": "They agree on its sign, and span 0.42 eV (4% of ωB97M-V's).", "of_which_eV": {"zero-point": -0.18, "spin–orbit": 0.0}, "dissociation_energy_of_SiMe3(iPr)⁺_into_these_in_ωB97M-V_eV": 2.47}, {"dissociative attachment": "e⁻ + SiMe3(iPr) → SiMe3⁻ + iPr", "eV": {"ωB97M-V": 2.76, "PBE0-D3(BJ)": 2.68, "r²SCAN-D4": 2.54, "B2GP-PLYP-D3(BJ)": 2.77, "CCSD(T)": 2.74}, "agreement": "They agree on its sign, and span 0.23 eV (8% of ωB97M-V's).", "of_which_eV": {"zero-point": -0.25, "spin–orbit": 0.0}}, {"dissociative attachment": "e⁻ + SiMe3(iPr) → SiMe3 + iPr⁻", "eV": {"ωB97M-V": 3.97, "PBE0-D3(BJ)": 3.8, "r²SCAN-D4": 3.64, "B2GP-PLYP-D3(BJ)": 3.89, "CCSD(T)": 3.88}, "agreement": "They agree on its sign, and span 0.33 eV (8% of ωB97M-V's).", "of_which_eV": {"zero-point": -0.24, "spin–orbit": 0.0}}, {"ion pair": "e⁻ + SiMe3(iPr) → SiMe3⁻ + iPr⁺ + e⁻", "eV": {"ωB97M-V": 10.0, "PBE0-D3(BJ)": 10.05, "r²SCAN-D4": 9.96, "B2GP-PLYP-D3(BJ)": 10.1, "CCSD(T)": 10.15}, "agreement": "They agree on its sign, and span 0.19 eV (2% of ωB97M-V's).", "of_which_eV": {"zero-point": -0.24, "spin–orbit": 0.0}}]}], "notes": ["In ωB97M-V the lowest dissociative ionisation here is e⁻ + SiMe3(iPr) → SiMe3⁺ + iPr + 2 e⁻, at 9.73 eV. It's the lowest in the other methods too.", "In ωB97M-V the lowest dissociative attachment here is e⁻ + SiMe3(iPr) → SiMe3⁻ + iPr, at 2.76 eV. It's the lowest in the other methods too."]}, "structures": [{"species": "SiMe3(iPr)", "spin": "singlet", "in_ωB97X-D3(BJ)": {"parts": [{"part": "Si", "count": 1, "Hirshfeld_charge_e": 0.38}, {"part": "Me", "count": 3, "distances_Å": {"Si–C": 1.876}, "Hirshfeld_charge_e": -0.1}, {"part": "iPr", "count": 1, "distances_Å": {"Si–C": 1.887}, "Hirshfeld_charge_e": -0.08}], "angles_degrees": {"C–Si–C": [109, 110]}, "zero_point_energy_eV": 5.6, "atoms_Å": "Si 0.000 0.000 0.000; C 1.116 -1.454 -0.402; H 2.156 -1.118 -0.545; H 1.112 -2.195 0.413; H 0.800 -1.965 -1.326; C 0.672 0.885 1.511; H 1.717 1.196 1.348; H 0.652 0.230 2.397; H 0.088 1.789 1.746; C -0.021 1.186 -1.454; H -0.399 0.698 -2.367; H -0.656 2.063 -1.250; H 0.996 1.552 -1.668; C -2.687 0.520 0.761; C -1.746 -0.623 0.357; C -2.319 -1.420 -0.822; H -2.316 1.069 1.640; H -2.803 1.248 -0.060; H -3.695 0.143 1.006; H -1.647 -1.309 1.220; H -3.324 -1.813 -0.592; H -1.681 -2.277 -1.090; H -2.416 -0.786 -1.720"}}, {"species": "SiMe3(iPr)⁺", "spin": "doublet", "⟨S²⟩_in_ωB97M-V": 0.75, "starts_relaxed": {"by the learned potential": 24, "by DFT": 2}, "in_ωB97X-D3(BJ)": {"parts": [{"part": "Si", "count": 1, "Hirshfeld_charge_e": 0.5, "Hirshfeld_spin": 0.18}, {"part": "Me", "count": 3, "distances_Å": {"Si–C": 1.842}, "Hirshfeld_charge_e": 0.02, "Hirshfeld_spin": 0.03}, {"part": "iPr", "count": 1, "distances_Å": {"Si–C": 2.226}, "Hirshfeld_charge_e": 0.43, "Hirshfeld_spin": 0.71}], "angles_degrees": {"C–Si–C": [101, 102, 115, 116]}, "zero_point_energy_eV": 5.533, "atoms_Å": "Si 0.000 0.000 0.000; C 0.896 -1.576 -0.327; H 1.972 -1.327 -0.380; H 0.774 -2.307 0.487; H 0.617 -2.041 -1.283; C 0.434 0.821 1.591; H 1.514 1.053 1.548; H 0.279 0.165 2.460; H -0.103 1.768 1.746; C -0.272 1.106 -1.448; H -0.646 0.566 -2.330; H -0.939 1.949 -1.219; H 0.715 1.528 -1.712; C -2.851 0.480 0.824; C -2.068 -0.720 0.403; C -2.486 -1.471 -0.818; H -2.395 1.029 1.659; H -3.061 1.161 -0.013; H -3.833 0.110 1.186; H -1.652 -1.333 1.223; H -3.426 -2.002 -0.561; H -1.767 -2.242 -1.126; H -2.719 -0.806 -1.662"}}], "run_times": ["ωB97X-D3(BJ) relaxations of a neutral species, with its vibrations, and its single points in four functionals and with spin–orbit coupling, and its ions at that structure, its Hartree–Fock orbitals and its dipole in small fields, in PySCF, 2 runs (19 to 23 atoms): 774 to 840 s each on 8 vCPUs (AMD EPYC).", "CCSD(T) in a quadruple-zeta basis, in PySCF, 9 runs (19 to 23 atoms): 357 to 6,002 s each on 16 vCPUs (AMD EPYC, Intel Xeon).", "search over the ions' shapes, conformers and spins, with the learned potential OrbMol-v2, 5 runs (4 to 23 atoms): 24 to 107 s each on 4 vCPUs (AMD EPYC, Intel Xeon).", "ωB97X-D3(BJ) relaxations of a cation, with its vibrations, and its single points in four functionals and with spin–orbit coupling, in PySCF, 2 runs (19 to 23 atoms): 447 to 809 s each on 8 vCPUs (AMD EPYC, Intel Xeon).", "ωB97X-D3(BJ) relaxations of an anion, in PySCF (23 atoms): 368 s on 8 vCPUs (Intel Xeon).", "search over shapes, conformers and spins, with the learned potential OrbMol-v2 (19 atoms): 30 s on 4 vCPUs (Intel Xeon).", "ωB97X-D3(BJ) relaxations of an anion, with its vibrations, and its single points in four functionals and with spin–orbit coupling, in PySCF (19 atoms): 706 s on 8 vCPUs (AMD EPYC).", "ωB97X-D3(BJ) relaxations of a neutral species, with its vibrations, and its single points in four functionals and with spin–orbit coupling, and its ions at that structure, its Hartree–Fock orbitals and its dipole in small fields, in PySCF, 3 runs (4 to 13 atoms): 35 to 498 s each on 4 vCPUs (AMD EPYC).", "CCSD(T) in a quadruple-zeta basis, in PySCF, 6 runs (4 to 10 atoms): 9 to 134 s each on 4 vCPUs (AMD EPYC).", "ωB97X-D3(BJ) relaxations of a cation, with its vibrations, and its single points in four functionals and with spin–orbit coupling, in PySCF, 3 runs (4 to 13 atoms): 17 to 216 s each on 4 vCPUs (AMD EPYC).", "ωB97X-D3(BJ) relaxations of an anion, with its vibrations, and its single points in four functionals and with spin–orbit coupling, in PySCF, 3 runs (4 to 13 atoms): 29 to 260 s each on 4 vCPUs (AMD EPYC).", "CCSD(T) in a quadruple-zeta basis, in PySCF, 3 runs (13 atoms): 74 to 508 s each on 8 vCPUs (AMD EPYC)."]}